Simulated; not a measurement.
{"film": "silicon-rich hydrogenated amorphous silicon nitride (SiN:H) with 13% H", "guest": "Rh", "method": "Plane-wave PAW DFT in our DFT code, at Γ, in fixed periodic cells with one added atom of the guest. Many starts were proposed by a learned potential, and r²SCAN found every structure here, with a cutoff of 330 eV, coarse grids and a held total spin. Energies are single points at those structures, with a free spin and the program's search for lower electronic states, in r²SCAN, r²SCAN+rVV10 and PBEsol at 570 eV, and in HSE06 and DD-PBE0 at 510 eV. (The cutoffs are smooth, and the program's warnings quote their upper ends, 10% higher.) Another method may prefer another site, spin or path than r²SCAN's. DD-PBE0 is PBE0 with 1/ε∞ of exact exchange, here 0.25. A full shell with a wide gap was tested for a magnetic state only in r²SCAN. There is no spin–orbit coupling, and no thermal or zero-point term. A cell's highest filled and lowest empty Kohn–Sham levels are given where they lie at the guest, shifted for its images, which can put them outside the gap.", "cells": "The film is modelled by 5 periodic cells, with no surface, which were chosen from 12 for a low energy and a wide gap. Each was built from chosen groups, with no dangling bond, by Wooten, Winer and Weaire's bond switching on our own rough springs, at a chosen 2.6 g/cm³, so its chemistry is assumed, and a deposited film has more defects. The learned potential PET-MAD-S 1.6 then relaxed each, with or without a brief anneal, and kept whichever of 50 or more local disturbances lowered it, and r²SCAN+rVV10 relaxed it to zero stress. This record uses 2 of them.", "check_against_measurements": "We found no measured energy of solution or charge level to check these against. Ten ions' bonds in silica, two silicate glasses and As₂Se₃ were a mean of 3.7% from those in X-ray absorption, and mostly too long, which missed our mark of 3%. The measured ions have compensating charges nearby, which these lack, and six are in a glass of another composition.", "known_errors": "Cells scatter by a median 0.14 eV, and in 10 trials another seed's first search moved the stablest energy by a mean of 0.15 eV (each about 6% of a typical one), and at worst by 0.65 eV. In cells four times as large, 9 energies at charge +1 moved by a mean of 0.02 eV (about 1%), 16 at +2 by 0.10 eV (2%), and 10 at higher charges by 0.25 eV (5%), and at worst by 0.53 eV. About a tenth of charged sites have a potential that is centred away from the guest, and can be further off. VASP's r²SCAN, at the same structures, differed from 21 energies of solution by a mean of 0.04 eV (1.5%). A search twice as hard found a site over 0.1 eV lower for 16 of 81 charges, and ended that much higher for 3. Real films have rarer and deeper sites, and other defects, than a few small cells do, and their density may differ.", "film_alone": {"atoms_in_a_cell": {"Si": 52, "N": 56, "H": 16}, "density_g_per_cm3": 2.63, "r²SCAN_permittivity_at_Γ_as_a_median_of_three_cells": {"static": 7.06, "optical": 4.07}, "gap_at_Γ_eV": {"r²SCAN": 2.62, "r²SCAN+rVV10": 2.59, "PBEsol": 2.21, "HSE06": 3.29, "DD-PBE0": 4.03}, "flaws_summed_over_these_cells": {"Si with 3 bonds": 2}}, "definitions": "An energy of solution is that of moving one atom from its own crystal (fcc Rh, relaxed in each semilocal method on a dense mesh), or from the vacuum, to the lowest site found in a cell. Any electrons go to or from the middle of that method's gap. A real contact sets another Fermi level, and each eV higher adds the charge × 1 eV, so a negative energy needn't mean that the metal dissolves. A charge is the whole cell's, and needn't be the guest's oxidation state. Its images are corrected by Kumagai and Oba's scheme. Charges from −1 to +3 were tried. A learned potential relaxed over 100 starts in a cell, in its voids and its bonds, and at each charge r²SCAN relaxed the lowest few and some others. In cell 1 r²SCAN also started from low sites found there for Ir. In cell 2 r²SCAN also started from low sites found there for Ru. The guest replaces no atom, so a slow reaction with the film could end lower. A charge has values only if r²SCAN leaves no loose electron, hole or spin in the film in at least half of the cells, though the film's own bonds may take up or give a pair of electrons. A level under 0 or over the gap lies in a band. Two of the film's atoms count as bonded up to 0.33 Å over their covalent radii's sum, unless both are Si, Ge, B or P and they share two or more N, O or C neighbours. A bond is listed as broken or made only if their distance also changes by over 0.5 Å, and a metal's contacts with metals, Si or Ge aren't listed.", "stablest_charge_at_mid-gap": {"r²SCAN": "−1", "r²SCAN+rVV10": "−1", "PBEsol": "−1", "HSE06": "−1", "DD-PBE0": "−1"}, "its_mean_energy_of_solution_eV": {"from_its_crystal": {"r²SCAN": -0.24, "r²SCAN+rVV10": -0.23, "PBEsol": -0.15}, "from_the_free_atom": {"r²SCAN": -5.65, "r²SCAN+rVV10": -6.02, "PBEsol": -6.83, "HSE06": -4.9, "DD-PBE0": -4.88}}, "references'_moments_μB": {"the_free_atom": 3.0}, "mean_charge_levels_over_the_valence_edge_eV": {"r²SCAN": {"+3/+1": -0.2, "0/−1": 0.97}, "r²SCAN+rVV10": {"+3/+1": -0.19, "0/−1": 0.96}, "PBEsol": {"+3/+1": -0.3, "+1/0": 0.55, "0/−1": 0.8}, "HSE06": {"+3/+1": 0.16, "+1/0": 1.02, "0/−1": 1.3}, "DD-PBE0": {"+3/+1": 0.52, "+1/0": 1.39, "0/−1": 1.67}}, "methods_agree_on": {"the_stablest_charge": true, "the_sign_from_its_crystal": true, "the_sign_from_the_free_atom": true}, "by_charge": {"−1": {"mean_from_its_crystal_eV": {"r²SCAN": -0.24, "r²SCAN+rVV10": -0.23, "PBEsol": -0.15}, "mean_from_the_free_atom_eV": {"r²SCAN": -5.65, "r²SCAN+rVV10": -6.02, "PBEsol": -6.83, "HSE06": -4.9, "DD-PBE0": -4.88}, "r²SCAN_lowest_sites": {"cell 1": {"from_its_crystal_eV": -0.05, "charge_correction_in_that_eV": 0.27, "film's_bonds_changed": {"broken": {"Si–Si": 2, "Si–N": 2}, "made": {"Si–N": 1}}, "neighbours_Å": "Si 2.13, Si 2.27, N 2.31, Si 2.32, Si 2.34, N 2.39", "cell's_moment_μB": 0, "atoms_within_3.6_Å_of_the_guest_xyz": "Si 0.84 -0.74 1.81; Si 0.11 -1.27 -1.87; N -2.08 -0.91 0.43; Si 0.01 2.03 1.12; Si 2.18 0.04 -0.85; N -0.58 1.69 -1.59; Si 0.87 2.53 -0.90; N 1.92 -1.28 -2.01; Si -1.67 -1.96 1.66; Si -2.13 2.07 -0.81; N -0.35 -1.47 2.81; Si -3.16 0.40 0.44; N 2.28 1.68 -1.58; N -0.82 -0.48 -3.16; N -1.50 2.95 0.55; N -0.51 -2.88 -1.76; Si -0.42 1.19 -3.23; N 2.43 -0.82 2.45"}, "cell 2": {"from_its_crystal_eV": -0.43, "charge_correction_in_that_eV": 0.25, "film's_bonds_changed": {"broken": {"Si–Si": 1, "Si–N": 1, "Si–H": 2}, "made": {"Si–H": 2}}, "neighbours_Å": "N 2.21, Si 2.21, Si 2.23, Si 2.28, Si 2.30, Si 2.47", "cell's_moment_μB": 0, "highest_filled_level": {"over_the_film's_valence_edge_eV": 0.86, "share_on_the_guest": 0.16}, "lowest_empty_level": {"over_the_film's_valence_edge_eV": 3.16, "share_on_the_guest": 0.16}, "atoms_within_3.6_Å_of_the_guest_xyz": "N 1.46 1.17 -1.18; Si 1.58 -1.36 0.75; Si -1.85 -0.60 -1.10; Si -0.81 -1.46 1.55; Si -0.52 1.79 1.35; Si 0.39 -1.95 -1.46; N 0.59 -2.48 1.62; Si 2.01 2.27 -0.02; N -1.42 -2.25 -1.55; N 1.08 2.51 1.47; H -1.38 2.73 0.56; Si 1.34 0.59 -2.75; H -1.87 -2.32 1.00; N 0.87 -1.12 -2.91"}}}, "0": {"mean_from_its_crystal_eV": {"r²SCAN": 0.09, "r²SCAN+rVV10": 0.1, "PBEsol": 0.16}, "mean_from_the_free_atom_eV": {"r²SCAN": -5.31, "r²SCAN+rVV10": -5.69, "PBEsol": -6.52, "HSE06": -4.56, "DD-PBE0": -4.53}, "r²SCAN_lowest_sites": {"cell 1": {"from_its_crystal_eV": 0.15, "film's_bonds_changed": {"broken": {"Si–Si": 2, "Si–N": 2}, "made": {"Si–N": 1}}, "neighbours_Å": "Si 2.17, Si 2.29, Si 2.31, N 2.33, N 2.34, Si 2.36, Si 2.61", "cell's_moment_μB": 1.0, "guest's_Hirshfeld_moment_μB": 0.19, "highest_filled_level": {"over_the_film's_valence_edge_eV": 0.53, "share_on_the_guest": 0.15}, "lowest_empty_level": {"over_the_film's_valence_edge_eV": 1.21, "share_on_the_guest": 0.17}, "atoms_within_3.6_Å_of_the_guest_xyz": "Si 0.83 -0.92 1.78; Si -0.20 1.94 1.20; Si 0.06 -1.39 -1.84; N -2.06 -0.99 0.43; N -0.63 1.58 -1.61; Si 2.19 -0.09 -0.87; Si 0.84 2.29 -0.91; N 1.86 -1.42 -1.99; Si -2.20 1.97 -0.84; Si -1.72 -2.08 1.66; N 2.27 1.53 -1.61; N -0.38 -1.57 2.78; Si -3.19 0.29 0.43; N -0.87 -0.60 -3.13; N -1.56 2.87 0.52; Si -0.46 1.06 -3.25; N -0.58 -2.99 -1.72; N 2.40 -0.96 2.43"}, "cell 2": {"from_its_crystal_eV": 0.04, "film's_bonds_changed": {"broken": {"Si–Si": 1, "Si–N": 1, "Si–H": 2}, "made": {"Si–H": 2}}, "neighbours_Å": "N 2.14, Si 2.24, Si 2.25, Si 2.30, Si 2.32, Si 2.63", "cell's_moment_μB": 1.0, "guest's_Hirshfeld_moment_μB": 0.23, "highest_filled_level": {"over_the_film's_valence_edge_eV": 0.28, "share_on_the_guest": 0.19}, "lowest_empty_level": {"over_the_film's_valence_edge_eV": 1.01, "share_on_the_guest": 0.25}, "atoms_within_3.6_Å_of_the_guest_xyz": "N 1.46 1.06 -1.15; Si -1.86 -0.74 -1.00; Si 1.52 -1.57 0.56; Si -0.57 1.77 1.35; Si -0.84 -1.51 1.54; Si 0.42 -2.12 -1.50; Si 2.02 2.19 -0.03; N 1.08 2.37 1.47; N 0.53 -2.57 1.52; H -1.38 2.69 0.49; N -1.39 -2.33 -1.50; Si 1.36 0.50 -2.76; H -1.94 -2.32 0.97; N 0.85 -1.20 -2.90"}}}, "+1": {"mean_from_its_crystal_eV": {"r²SCAN+rVV10": 0.9, "PBEsol": 0.71}, "mean_from_the_free_atom_eV": {"r²SCAN": -4.5, "r²SCAN+rVV10": -4.88, "PBEsol": -5.96, "HSE06": -3.93, "DD-PBE0": -3.91}, "r²SCAN_lowest_sites": {"cell 1": {"from_its_crystal_eV": 0.81, "charge_correction_in_that_eV": 0.15, "film's_bonds_changed": {"broken": {"Si–Si": 2, "Si–N": 2}, "made": {"Si–N": 1}}, "neighbours_Å": "Si 2.20, Si 2.27, N 2.30, N 2.31, Si 2.37, Si 2.41, Si 2.46", "cell's_moment_μB": 0, "lowest_empty_level": {"over_the_film's_valence_edge_eV": 0.7, "share_on_the_guest": 0.17}, "atoms_within_3.6_Å_of_the_guest_xyz": "Si 0.85 -1.03 1.75; Si -0.43 1.82 1.29; N -1.99 -1.08 0.39; N -0.63 1.49 -1.65; Si 0.04 -1.49 -1.83; Si 2.22 -0.21 -0.91; Si 0.87 2.09 -0.94; Si -2.22 1.87 -0.90; N 1.83 -1.54 -1.97; N 2.30 1.39 -1.67; Si -3.17 0.17 0.38; Si -1.70 -2.19 1.63; N -0.36 -1.68 2.74; N -1.60 2.80 0.47; N -0.88 -0.72 -3.12; Si -0.46 0.93 -3.29; N 2.41 -1.07 2.39; N -0.60 -3.10 -1.71"}, "cell 2": {"charge_correction_in_that_eV": 0.2, "film's_bonds_changed": {"broken": {"Si–Si": 1, "Si–N": 1, "Si–H": 1}, "made": {"N–H": 1}}, "neighbours_Å": "H 1.74, Si 2.17, N 2.22, Si 2.33, Si 2.35, Si 2.35, Si 2.61", "cell's_moment_μB": 0, "lowest_empty_level": {"over_the_film's_valence_edge_eV": 1.76, "share_on_the_guest": 0.22}, "atoms_within_3.6_Å_of_the_guest_xyz": "H -1.37 0.16 -1.05; Si 1.31 -1.63 0.60; N 1.20 1.32 -1.32; Si -1.10 -1.42 1.48; Si -0.78 1.76 1.34; Si 1.75 1.52 0.37; H 0.51 2.08 -1.39; Si -2.28 -1.09 -0.55; Si 0.16 -2.12 -1.51; N 0.18 -2.62 1.45; N 0.81 2.59 1.36; H -1.66 2.55 0.43; Si 1.11 0.46 -2.91; N 0.56 -1.20 -2.93; N -1.60 -2.43 -1.44"}}}, "+3": {"mean_from_its_crystal_eV": {"r²SCAN": 3.92, "r²SCAN+rVV10": 3.88, "PBEsol": 3.53}, "mean_from_the_free_atom_eV": {"r²SCAN": -1.48, "r²SCAN+rVV10": -1.91, "PBEsol": -3.15, "HSE06": -0.96, "DD-PBE0": -0.93}, "r²SCAN_lowest_sites": {"cell 1": {"from_its_crystal_eV": 4.0, "charge_correction_in_that_eV": 1.4, "film's_bonds_changed": {"broken": {"Si–Si": 3, "Si–N": 2}, "made": {"Si–N": 1}}, "neighbours_Å": "Si 2.19, Si 2.26, N 2.29, N 2.31, Si 2.35, Si 2.41, Si 2.46", "cell's_moment_μB": 0, "lowest_empty_level": {"over_the_film's_valence_edge_eV": -0.07, "share_on_the_guest": 0.17}, "atoms_within_3.6_Å_of_the_guest_xyz": "Si 0.86 -1.02 1.74; Si -0.38 1.84 1.27; N -0.63 1.47 -1.64; N -2.01 -1.07 0.39; Si 0.07 -1.49 -1.82; Si 2.24 -0.21 -0.89; Si 0.88 2.09 -0.95; Si -2.22 1.87 -0.87; N 1.84 -1.54 -1.95; N 2.31 1.39 -1.64; Si -1.68 -2.17 1.60; Si -3.18 0.19 0.39; N -0.38 -1.66 2.73; N -1.59 2.81 0.49; N -0.85 -0.77 -3.15; Si -0.45 0.91 -3.28; N -0.59 -3.09 -1.65; N 2.40 -1.05 2.41"}, "cell 2": {"from_its_crystal_eV": 3.84, "charge_correction_in_that_eV": 1.57, "film's_bonds_changed": {"broken": {"Si–Si": 3, "Si–N": 1, "Si–H": 1}, "made": {"Si–H": 2}}, "neighbours_Å": "H 1.69, N 2.19, Si 2.27, Si 2.29, Si 2.36, Si 2.51", "cell's_moment_μB": 0, "lowest_empty_level": {"over_the_film's_valence_edge_eV": 0.39, "share_on_the_guest": 0.2}, "atoms_within_3.6_Å_of_the_guest_xyz": "H -0.90 1.41 0.23; N 1.61 1.04 -1.06; Si 1.60 -1.40 0.81; Si -1.80 -0.67 -1.25; Si -0.15 1.43 1.80; Si -0.85 -1.51 1.60; Si 0.42 -2.01 -1.44; N 0.58 -2.49 1.64; Si 2.13 2.19 0.09; Si 1.45 0.51 -2.66; N -1.36 -2.33 -1.52; N 1.23 2.37 1.66; H -1.94 -2.31 1.03; N 1.03 -1.23 -2.90"}}}}, "charges_with_no_value": {"+2": "In r²SCAN a hole lies in the film, or in a new bond between its anions, in most or all of the cells."}, "doubts": ["Some of these results are doubtful; see the notes after them."], "notes_on_the_results": {"doubts": ["No lower charge than the stablest was tried.", "At charge +1 in cell 2, the film ends 0.54 eV lower in r²SCAN once the guest is taken out again, and that gain isn't counted.", "At charge +3, the cells' sites rank quite differently in PBEsol than in r²SCAN, so the mean there is probably too high, and its levels unsure."]}, "run_times": ["the guest's starting places, by geometry alone, 2 runs: 13 s each on 4 vCPUs (AMD EPYC).", "relaxations with a learned potential, and not DFT, 20 runs (125 atoms): 6 to 38 s each on one shared H100.", "relaxations at each charge, in r²SCAN at the searches' cutoff, in our DFT code, 2 runs (125 atoms): 190 to 197 s each on one H100.", "relaxations at each charge, in r²SCAN at the searches' cutoff, in our DFT code, 9 runs (125 atoms): 96 to 1,651 s each on 4 vCPUs (AMD EPYC 9755).", "relaxations of the film with the guest taken out, in r²SCAN at the searches' cutoff, in our DFT code, 7 runs (124 atoms): 182 to 422 s each on 4 vCPUs (AMD EPYC 9755).", "single points in r²SCAN, with the search for lower states, in our DFT code, 7 runs (124 atoms): 54 to 287 s each on 8 vCPUs (AMD EPYC 9755).", "single points in r²SCAN, then r²SCAN+rVV10, then PBEsol, with the search for lower states, in our DFT code, 10 runs (124 to 125 atoms): 68 to 278 s each on 8 vCPUs (AMD EPYC, AMD EPYC 9755, Intel Xeon).", "single points in HSE06, then DD-PBE0, with the search for lower states, in our DFT code, 2 runs (124 atoms): 13 to 14 s each on one H200.", "single points in HSE06, then DD-PBE0, with the search for lower states, in our DFT code, 8 runs (125 atoms): 22 to 38 s each on one H100.", "the free atom in r²SCAN, in our DFT code (1 atoms): 34 s on 8 vCPUs (AMD EPYC).", "the free atom in r²SCAN+rVV10, in our DFT code (1 atoms): 91 s on 8 vCPUs (Intel Xeon).", "the free atom in PBEsol, in our DFT code (1 atoms): 21 s on 8 vCPUs (AMD EPYC).", "the free atom in HSE06, in our DFT code (1 atoms): 59 s on 8 vCPUs (Intel Xeon).", "the free atom in DD-PBE0, in our DFT code (1 atoms): 63 s on 8 vCPUs (Intel Xeon).", "the guest's own crystal, relaxed in r²SCAN, in our DFT code (1 atoms): 12 s on 8 vCPUs (AMD EPYC).", "the guest's own crystal, relaxed in r²SCAN+rVV10, in our DFT code (1 atoms): 25 s on 8 vCPUs (Intel Xeon).", "the guest's own crystal, relaxed in PBEsol, in our DFT code (1 atoms): 13 s on 8 vCPUs (AMD EPYC)."]}